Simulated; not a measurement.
{"formula": "Nb2Se9", "space_group": "P-1", "property": "spin–orbit splittings at the band edges", "method": {"name": "r²SCAN with spin–orbit coupling", "program": "dft", "known_error": "In our tests on 11 semiconductors with no atom heavier than tellurium, r²SCAN's split-off energies were typically 5% under the measured ones (in Carrier and Wei, arXiv:cond-mat/0403409), while its gaps are usually too narrow, and its spin splittings have had only one test against measurement (Sakano et al., arXiv:1205.3005)."}, "notes": ["The bands, and so the gap, were made self-consistent with spin–orbit coupling, with no atom moved.", "The crystal has an inversion, which with time reversal keeps every level twofold, so no band's spins are split.", "Coordinates of k are in the reciprocal axes of the conventional cell."], "caution": "The crystal's structure or ground state is in some doubt; see the notes after the results.", "values": {"r²SCAN_gap_without_the_coupling_eV": 0.91, "r²SCAN_gap_with_the_coupling_eV": 0.91, "valence_top_at": "zone-boundary point k = (0, 0.5, −0.5)", "conduction_bottom_at": "near k = (0.41, −0.55, 0.4)", "valence_spin_splitting_meV": 0, "valence_spin_splitting_coefficient_α_eV_Å": 0, "conduction_spin_splitting_meV": 0, "conduction_spin_splitting_coefficient_α_eV_Å": 0}, "structure": {"cell": {"a": 8.212, "b": 8.351, "c": 8.464, "alpha": 98.82, "beta": 94.64, "gamma": 91.97}, "sites": [["Nb", "2i", 0.0838, 0.1375, 0.1023], ["Nb", "2i", 0.411, 0.4022, 0.3626], ["Se", "2i", 0.0514, 0.5936, 0.7794], ["Se", "2i", 0.0756, 0.8405, 0.1748], ["Se", "2i", 0.1088, 0.2879, 0.4146], ["Se", "2i", 0.1668, 0.0257, 0.8105], ["Se", "2i", 0.2306, 0.4264, 0.0884], ["Se", "2i", 0.3111, 0.6824, 0.5044], ["Se", "2i", 0.4046, 0.0953, 0.1914], ["Se", "2i", 0.4643, 0.304, 0.6446], ["Se", "2i", 0.4732, 0.6891, 0.9169]], "relaxed_in": "r²SCAN+rVV10", "starting_structure": "a calculated one from the Materials Project"}, "ground_state": {"method": "r²SCAN+rVV10", "program": "dft", "energy_above_hull_meV_per_atom": 0, "magnetic_order": "none"}, "notes_on_the_results": {"notes": ["Without the coupling, neither edge is a threefold level that lies clear of the other bands, so no split-off energy is given.", "The remaining notes are on the crystal's structure and ground state.", "At its size, the gap in r²SCAN+rVV10 is typically 20 to 40% too narrow, by our tests, and can be under half the real one."]}, "run_times": {"this_property": ["r²SCAN single point, 2 runs (22 atoms): 15 s (3×3×3 k-mesh) and 24 s (80 k-points) on 16 vCPUs.", "r²SCAN single point with band energies, 3 runs (22 atoms, 48 k-points): from 30 s (bands at 30 k-points) to 67 s (bands at 151 k-points) on 16 vCPUs (AMD EPYC), summing to 2.2 min.", "r²SCAN+SOC single point with band energies (22 atoms, 36 k-points, with a search for the band edges): 68 min on 16 vCPUs (AMD EPYC).", "Together these used 19 vCPU-hours."]}}